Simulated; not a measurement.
{"formula": "LaY2ScO", "space_group": "P4/mmm", "property": "Bader charges", "method": {"name": "r²SCAN, with Bader's analysis of the density", "program": "our DFT code", "known_error": "In our tests on over 100 crystals, our DFT code's and VASP's mean charges of an element differed by 0.01 e in the median, and by about 0.3 e at most, in perchlorates, where our DFT code's match a calculation with all the electrons."}, "notes": ["Sites are numbered by element in the order of the structure's list, and are given only where an element's atoms differ by 0.05 e or more.", "A range is over the atoms of one site, which the magnetic order or its distortion makes unlike.", "A Bader charge is not an oxidation state: in a salt it's usually smaller, and in an alloy it also counts how the atoms share the space.", "Our own script averages the atoms' charges, and gives any maximum of the density on a bond between two like atoms of a non-metal or metalloid to those atoms.", "Electrons between the atoms, as in an electride, count as an atom's unless the density has a maximum there.", "The remaining notes are on the crystal's structure and ground state.", "r²SCAN can give a metal moments that are too large, or that the real one lacks, and can choose the wrong order."], "caution": "The crystal's structure or ground state is in some doubt; see the notes after the results.", "structure": {"cell": {"a": 4.801, "c": 5.322}, "sites": [["La", "1a", 0, 0, 0], ["Y", "2e", 0, 0.5, 0.5], ["Sc", "1c", 0.5, 0.5, 0], ["O", "1b", 0, 0, 0.5]], "relaxed_in": "r²SCAN", "starting_structure": "a calculated one from the Alexandria database"}, "values": {"mean_charges_e": {"La": 0.34, "Y": 0.69, "Sc": -0.18, "O": -1.55}, "charges_of_unlike_sites_e": {"Y": {"from": 0.67, "to": 0.72}}, "mean_basin_volumes_Å3": {"La": 31.1, "Y": 25.0, "Sc": 28.2, "O": 13.4}}, "ground_state": {"method": "r²SCAN", "program": "our DFT code", "energy_above_hull_meV_per_atom": 82, "magnetic_order": "antiferromagnetic"}, "notes_on_the_results": {"notes": ["The remaining notes are on the crystal's structure and ground state.", "In its magnetic order, a distortion strains the crystal by up to 1.1%, which is averaged out in the structure that is given."]}, "run_times": {"this_property": ["Our DFT code, r²SCAN single point with Bader charges (10 atoms, 384 k-points, spin-polarised): 49 s on 16 vCPUs (Intel Xeon)."]}}